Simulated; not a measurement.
{"formula": "Au2InSb", "space_group": "Pm", "property": "Mössbauer parameters", "of": {"nucleus": "197Au"}, "method": {"name": "r²SCAN", "program": "dft", "known_error": "Those of linear gold(I) were 11 to 38% too small, and those of square-planar gold(III) up to 1.9 mm/s off, most of all where the measured one is near zero."}, "notes": ["Spin–orbit coupling is left out, which can move the gradients at and beside Au, In and Sb. In our tests it moved some heavy elements' by next to nothing, and Bi's in Bi₂Se₃ by over half.", "The line was fitted to shifts from −1.47 to +2.45 mm/s, so one outside that range may be further off."], "values": {"sites": {"Au1": {"isomer_shift_mm_per_s": null, "quadrupole_splitting_mm_per_s": -0.36, "Vzz_1e21_V_per_m2": -3.39, "asymmetry": 0.2, "Vzz_axis": "at 71° to its shortest bond (to In)"}, "Au2": {"isomer_shift_mm_per_s": null, "quadrupole_splitting_mm_per_s": -1.01, "Vzz_1e21_V_per_m2": -9.47, "asymmetry": 0.22, "Vzz_axis": "towards a neighbouring Sb"}}}, "structure": {"cell": {"a": 4.158, "b": 3.896, "c": 5.609, "beta": 103.61}, "sites": [["Au", "1a", 0, 0, 0], ["Au", "1b", 0.3376, 0.5, 0.3968], ["In", "1a", 0.8559, 0, 0.4842], ["Sb", "1b", 0.4761, 0.5, 0.9133]], "relaxed_in": "r²SCAN", "starting_structure": "a calculated one from the Alexandria database"}, "ground_state": {"method": "r²SCAN", "program": "dft", "energy_above_hull_meV_per_atom": 43, "magnetic_order": "none"}, "notes_on_the_results": {"notes": ["The parameters are for atoms at rest. Velocities are for the γ ray of 77.3 keV. The splitting has the sign of eQVzz, for the ground level's tabulated quadrupole moment Q of +547 mb (Stone, IAEA, INDC(NDS)-0833, 2021). A site's number counts its element's sites in the structure's order.", "At Au1 the isomer shift comes out as +3.07 mm/s.", "At Au2 the isomer shift comes out as +3.50 mm/s.", "By Löwdin's projections in the DFT code, Au1's d orbitals hold 9.63 electrons, and dxy + dx²−y² − (dxz + dyz)/2 − dz² is +0.02, with z along the axis of Vzz; Au2's d orbitals hold 9.65 electrons, and dxy + dx²−y² − (dxz + dyz)/2 − dz² is +0.02, with z along the axis of Vzz. These counts move charge from anions to cations, so they compare only between sites with like neighbours, and to about 0.03 electron. A positive imbalance makes Vzz more positive, but uneven p orbitals, which aren't counted, often outweigh it.", "The isomer shift is against a source in Pt, from the density at the nucleus by a straight line that is fitted to the measured shifts of 12 sites. It misses those by nearly a fifth of their range, so the shift isn't given as a value.", "The remaining notes are on the crystal's structure and ground state.", "The crystal lies 43 meV per atom above another structure of this formula, one built by analogy with a form of Pt₂InSb, in space group P-6m2."]}, "run_times": {"this_property": ["r²SCAN single point with electric field gradients (4 atoms, 11,400 k-points): 83 s on 16 vCPUs (Intel Xeon).", "r²SCAN single point with electric field gradients on a coarser k-mesh as a check (4 atoms, 4,500 k-points): 4.0 min on 4 vCPUs (Intel Xeon).", "r²SCAN single point (4 atoms, 2,376 k-points): 13 s on 16 vCPUs (AMD EPYC).", "Together these used 42 vCPU-minutes."]}}